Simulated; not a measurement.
{"formula": "YCrAl11", "space_group": "C2/m", "property": "electric field gradients and quadrupole couplings", "method": {"name": "r²SCAN", "program": "dft", "known_error": "In our tests on 74 crystals, none a known magnet or with a U, 83 quadrupole couplings lay typically 10% from the measured ones, but small ones can be far off, and in four salts with nearly degenerate d orbitals Fe's Mössbauer splittings were mostly 1.6 to 3 times too large."}, "notes": ["The gradients are for atoms at rest. Vzz is the tensor's principal value of largest size. A coupling is the size of eQVzz/h, for the isotope's tabulated quadrupole moment Q (Stone, IAEA, INDC(NDS)-0833, 2021). A site's number counts its element's sites in the structure's order.", "The gradients are those of the magnetic state, whose order, uneven filling of the orbitals or slight distortion can give a site a gradient or an asymmetry that the structure's symmetry forbids. Where it makes a site's atoms differ, the largest is given. An NQR line leaves out the hyperfine field of that order, which would split it.", "The remaining notes are on the crystal's structure and ground state.", "r²SCAN puts the magnetic metals Cr, Fe and Co too low in energy beside many of their compounds, so one that has been made can seem unstable, most of all where that element is among its competing phases.", "r²SCAN can give a metal moments that are too large, or that the real one lacks, and can choose the wrong order."], "caution": "Some of these results are doubtful; see the notes after them.", "values": {"sites": {"Y": {"Vzz_1e21_V_per_m2": -3.5, "asymmetry": 0.48}, "Cr": {"Vzz_1e21_V_per_m2": 1.44, "asymmetry": 0.28, "isotope": "53Cr", "quadrupole_coupling_size_MHz": 5.22, "highest_NQR_line_MHz": 2.65}, "Al1": {"Vzz_1e21_V_per_m2": -3.12, "asymmetry": 0.16, "Vzz_axis": "towards a neighbouring Cr", "isotope": "27Al", "quadrupole_coupling_size_MHz": 11.1, "highest_NQR_line_MHz": 3.3}, "Al2": {"Vzz_1e21_V_per_m2": 1.06, "asymmetry": 0.55, "Vzz_axis": "at 78° to its shortest bond (to Al)", "isotope": "27Al", "quadrupole_coupling_size_MHz": 3.77, "highest_NQR_line_MHz": 1.07}, "Al3": {"Vzz_1e21_V_per_m2": 1.9, "asymmetry": 0.96, "Vzz_axis": "at 87° to its shortest bond (to Cr)", "isotope": "27Al", "quadrupole_coupling_size_MHz": 6.73, "highest_NQR_line_MHz": 1.79}, "Al4": {"Vzz_1e21_V_per_m2": -1.78, "asymmetry": 0.8, "Vzz_axis": "at 44° to its shortest bond (to Al)", "isotope": "27Al", "quadrupole_coupling_size_MHz": 6.31, "highest_NQR_line_MHz": 1.73}}}, "structure": {"cell": {"a": 5.204, "b": 12.764, "c": 7.03, "beta": 111.35}, "sites": [["Y", "2a", 0, 0, 0], ["Cr", "2d", 0, 0.5, 0.5], ["Al", "2c", 0, 0, 0.5], ["Al", "4e", 0.25, 0.25, 0], ["Al", "8j", 0.1065, 0.392, 0.2234], ["Al", "8j", 0.194, 0.1731, 0.3603]], "relaxed_in": "r²SCAN", "starting_structure": "a calculated one from the Alexandria database"}, "ground_state": {"method": "r²SCAN", "program": "dft", "energy_above_hull_meV_per_atom": 48, "magnetic_order": "antiferromagnetic"}, "notes_on_the_results": {"notes": ["By Löwdin's projections, Al1's p orbital along the axis of Vzz holds 0.84 electrons, and the two across it 0.70 each on average; Al3's p orbital along the axis of Vzz holds 0.68 electrons, and the two across it 0.75 each on average; Al4's p orbital along the axis of Vzz holds 0.77 electrons, and the two across it 0.65 each on average. These counts move charge from anions to cations, so they compare only between sites with like neighbours, and to about 0.03 electron. In our tests an imbalance of under 0.2 electron followed the gradient poorly.", "At Y and Cr, a coarser mesh of k-points may change the gradient by up to a quarter, or by 0.04 × 10²¹ V/m² where it is small.", "Where the asymmetry is near 1, Vzz's sign and axis say little."]}, "run_times": {"this_property": ["r²SCAN single point with electric field gradients, 2 runs (26 atoms, spin-polarised): 19 s (120 k-points) and 41 s (240 k-points) on 16 vCPUs (AMD EPYC).", "r²SCAN single point (26 atoms, 240 k-points, spin-polarised): 29 s on 16 vCPUs (AMD EPYC).", "Together these used 24 vCPU-minutes."]}}